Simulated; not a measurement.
{"title": "Ligand's removal by a hydrogen atom, on AlN(10-10), with one NH₂ on each top Al and one H on each top N: first AlCl₃ monomer binds at N–H and loses Cl as HCl; and in this step an H atom takes the grafted group's Cl, as HCl", "sort": "ligand's removal by a hydrogen atom", "process": "Steps of this sort occur in a plasma's half-cycle of atomic layer deposition. These molecules and this surface are one of many combinations that were calculated for comparison, and need not be a working process.", "equation": "N–AlCl₂* + H → N–AlCl* + HCl", "notation": "A star marks what is bound to the surface. The atoms before a grafted atom count the surface's hydrogens that its ligands have taken, and it may be bonded to more.", "surface": "AlN(10-10), with one NH₂ on each top Al and one H on each top N, carrying the product of N–H* + AlCl₃ → N–AlCl₂* + HCl. Its Al atom is bonded to one N and two NH₂ of the face's own", "molecules": ["AlCl₃, aluminium trichloride", "H, hydrogen atom", "HCl, hydrogen chloride"], "series": [{"series": "on several surfaces: first AlCl₃ monomer binds at X–H and loses Cl as HCl; and in this step an H atom takes the grafted group's Cl, as HCl", "what_changes": "the surface", "here": "AlN(10-10), with one NH₂ on each top Al and one H on each top N"}, {"series": "on AlN(10-10), with one NH₂ on each top Al and one H on each top N: first AlL₃ binds at N–H and loses L as HL; and in this step an H atom takes the grafted group's L, as HL", "what_changes": "the ligand L", "here": "Cl"}], "method": {"slab": "The slab was cut from the bulk crystal, with 4 bilayers and the same ending on its back. That and the lowest 2 bilayers are held. The best arrangements from annealing with the learned potential PET-MAD-S were at most 0.01 eV lower in DFT. The cell has r²SCAN+rVV10's own lattice constants. For this record DFT relaxed all but the 72 held atoms of the slab's 146 (Al₄₉N₆₀H₃₅Cl₂), in a periodic cell of 10.56 by 9.95 Å at 118° (0.93 nm²) that is 30 Å high.", "dft": "Plane-wave PAW DFT in our DFT code, with a cutoff of 510 eV (around which the plane waves fade out), the Γ point alone, Gaussian smearing of 0.01 eV and a dipole correction. Each gas is one molecule in a box, at the same cutoff. Structures were converged on r²SCAN+rVV10's own forces, to 0.03 eV/Å unless a doubt says otherwise, by our optimiser, in which a learned potential only chooses the next point. Each energy is then a single point with a search for lower electronic states, magnetic ones included. The values in HSE06-D3(BJ), rev-vdW-DF2, RPBE and ωB97M-V are such single points on r²SCAN+rVV10's structures, and not those methods' own minima or saddles. RPBE has no dispersion term, so can put a state that dispersion binds, as it does a large adsorbed molecule, far too high.", "search": "The radical was set down by rule at the 2 most open sites, and the path was sought in DFT from there, with no wider search. Each saddle has a negative curvature in DFT, and was followed down on both sides. Another path, or another reaction altogether, may exist.", "zero_point_terms": "They are harmonic, from the vibrations of 11 atoms at and around the reacting bonds, with all the others held. Each is for r²SCAN+rVV10's own states, and needn't suit a method whose value is between others.", "warnings": "The optimiser's points go through the program's interface for dynamics, which can warn of a trajectory's energy whenever the search jumps to an unrelated structure. A real change of electronic state at a given structure shows against its single point, and is then listed as a doubt."}, "known_errors": ["This sort of step hasn't been checked against measurements. Where 17 of our saddles' energies from the gas were set against experiments, mostly for small molecules on silicon and metals, r²SCAN+rVV10 was off by 0.38 eV on average (70% of their mean size), and too low in 16. On the same structures the error was 0.30 eV (55%) in rev-vdW-DF2, 0.28 eV (51%) in RPBE.", "On our structures, mostly of non-metals, VASP's single points repeated 133 of r²SCAN+rVV10's barriers to 0.008 eV on average (1% of their mean size), and 159 reaction energies to 0.012 eV (1%). A finer k-mesh moved such values by under 0.01 eV on average (under 1%), and by 0.17 eV at most.", "Energies are electronic ones, extrapolated to no smearing, with no zero-point, thermal or entropy terms and no spin–orbit coupling. They hold for this slab and coverage, and the slab's size wasn't varied for this case."], "reacting_bonds": {"site_and_mechanism": "at the ligand's Cl", "bonds_to_form": ["H147–Cl145"], "bonds_free_to_break_or_stay": ["Al144–Cl145"]}, "outcome": "One saddle was found on the path. The path's largest rise is from the path's start to the products apart.", "values": [{"quantity": "barrier", "definition": "The energy of the saddle less that of the path's start.", "eV": {"r²SCAN+rVV10": 0.88, "HSE06-D3(BJ)": 0.88, "rev-vdW-DF2": 0.61, "RPBE": 0.38, "ωB97M-V": 1.09}, "agreement": "The slab's 4 methods with dispersion span 0.48 eV, or 55% of r²SCAN+rVV10's value.", "zero_point_term_to_add_eV": {"r²SCAN+rVV10": 0.06}}, {"quantity": "saddle's energy from the gas", "definition": "The energy of the saddle less that of the reactants apart. It's negative where the saddle lies below the gas's level.", "eV": {"r²SCAN+rVV10": 0.73, "HSE06-D3(BJ)": 0.84, "rev-vdW-DF2": 0.48, "RPBE": 0.51, "ωB97M-V": 1.12}, "agreement": "The slab's 4 methods with dispersion agree on the sign, and span 0.64 eV, or 88% of r²SCAN+rVV10's value. RPBE, without dispersion, has the same sign as r²SCAN+rVV10.", "zero_point_term_to_add_eV": {"r²SCAN+rVV10": 0.11}}, {"quantity": "reverse barrier", "definition": "The energy of the saddle less that of the path's end.", "eV": {"r²SCAN+rVV10": 0.06, "HSE06-D3(BJ)": 0.1, "rev-vdW-DF2": 0.06, "RPBE": 0.19, "ωB97M-V": 0.17}, "agreement": "The slab's 4 methods with dispersion span 0.11 eV.", "zero_point_term_to_add_eV": {"r²SCAN+rVV10": -0.05}}, {"quantity": "largest rise", "definition": "Each method's own largest rise from one state to a later one, between the reactants and the products, among the states that it calculated. In r²SCAN+rVV10 it's from the path's start to the products apart.", "eV": {"r²SCAN+rVV10": 1.0, "HSE06-D3(BJ)": 0.98, "rev-vdW-DF2": 0.73, "RPBE": 0.51, "ωB97M-V": 1.12}, "agreement": "The slab's 4 methods with dispersion span 0.39 eV, or 39% of r²SCAN+rVV10's value.", "zero_point_term_to_add_eV": {"r²SCAN+rVV10": 0.08}}, {"quantity": "adsorption energy", "definition": "The energy of the path's start less that of the reactants apart. It's negative where the gas binds, before it reacts. That state is only where the aimed path led, and no other place was searched.", "eV": {"r²SCAN+rVV10": -0.15, "HSE06-D3(BJ)": -0.04, "rev-vdW-DF2": -0.14, "RPBE": 0.13, "ωB97M-V": 0.03}, "agreement": "The slab's 4 methods with dispersion lie on both sides of zero, and span 0.18 eV, or 120% of r²SCAN+rVV10's value. RPBE, without dispersion, has the opposite sign to r²SCAN+rVV10.", "zero_point_term_to_add_eV": {"r²SCAN+rVV10": 0.04}}, {"quantity": "reaction energy", "definition": "The energy of the products apart less that of the reactants apart. It's negative where the step releases energy. The surface after was relaxed from this path's end, and may not be in its lowest form.", "eV": {"r²SCAN+rVV10": 0.85, "HSE06-D3(BJ)": 0.94, "rev-vdW-DF2": 0.59, "RPBE": 0.3, "ωB97M-V": 1.1}, "agreement": "The slab's 4 methods with dispersion agree on the sign, and span 0.51 eV, or 60% of r²SCAN+rVV10's value. RPBE, without dispersion, has the same sign as r²SCAN+rVV10.", "zero_point_term_to_add_eV": {"r²SCAN+rVV10": 0.13}}, {"quantity": "reaction energy before anything leaves", "definition": "The energy of the path's end less that of the reactants apart.", "eV": {"r²SCAN+rVV10": 0.67, "HSE06-D3(BJ)": 0.74, "rev-vdW-DF2": 0.42, "RPBE": 0.32, "ωB97M-V": 0.95}, "agreement": "The slab's 4 methods with dispersion agree on the sign, and span 0.53 eV, or 79% of r²SCAN+rVV10's value. RPBE, without dispersion, has the same sign as r²SCAN+rVV10.", "zero_point_term_to_add_eV": {"r²SCAN+rVV10": 0.15}}, {"quantity": "desorption energy of what leaves", "definition": "The energy of the products apart less that of the path's end. It includes the surface's relaxation afterwards, and no barrier to it was searched for.", "eV": {"r²SCAN+rVV10": 0.17, "HSE06-D3(BJ)": 0.2, "rev-vdW-DF2": 0.18, "RPBE": -0.02, "ωB97M-V": 0.15}, "agreement": "The slab's 4 methods with dispersion agree on the sign, and span 0.05 eV, or 29% of r²SCAN+rVV10's value.", "zero_point_term_to_add_eV": {"r²SCAN+rVV10": -0.03}}], "rate_constants": {"about": "log₁₀ of rates in s⁻¹ over one saddle at one site, by harmonic transition-state theory. Each takes its method's energies, and r²SCAN+rVV10's quantum vibrations of the atoms that the zero-point terms cover, with those under 50 cm⁻¹ raised to that. The spread is that of the methods with dispersion. It isn't the whole error, since tunnelling, other paths, anharmonic motion and the other atoms' entropy are left out. None is given where a barrier is too low for the theory, or from a molecule that the method binds by under 3kT. They haven't been checked against measurements, and aren't rates of growth or etching.", "tables": [{"of": "From the gas over the saddle. It's for a free site and an ideal gas at 1 Torr, and holds while adsorbed molecules mostly desorb again. None is given where they would mostly fill the site. The products lie above this saddle, so the whole step can be far slower.", "rates": [{"celsius": 100, "log10_per_second": {"r²SCAN+rVV10": -5.5, "HSE06-D3(BJ)": -7.0, "rev-vdW-DF2": -2.1, "RPBE": -2.6, "ωB97M-V": -10.8}, "spread_in_decades": 8.7}, {"celsius": 200, "log10_per_second": {"r²SCAN+rVV10": -3.2, "HSE06-D3(BJ)": -4.4, "rev-vdW-DF2": -0.5, "RPBE": -0.9, "ωB97M-V": -7.4}, "spread_in_decades": 6.9}, {"celsius": 300, "log10_per_second": {"r²SCAN+rVV10": -1.7, "HSE06-D3(BJ)": -2.7, "rev-vdW-DF2": 0.5, "RPBE": 0.2, "ωB97M-V": -5.1}, "spread_in_decades": 5.6}, {"celsius": 400, "log10_per_second": {"r²SCAN+rVV10": -0.7, "HSE06-D3(BJ)": -1.5, "rev-vdW-DF2": 1.2, "RPBE": 1.0, "ωB97M-V": -3.6}, "spread_in_decades": 4.8}]}, {"of": "From the path's start over the saddle. The molecule can desorb instead, so this doesn't rank gases by how readily they react. The products lie above this saddle, so the whole step can be far slower.", "rates": [{"celsius": 100, "log10_per_second": {"r²SCAN+rVV10": 0.1, "HSE06-D3(BJ)": null, "rev-vdW-DF2": null, "RPBE": null, "ωB97M-V": null}}]}, {"of": "Backwards from the path's end over the saddle. The molecule can desorb instead, so this doesn't rank gases by how readily they react.", "rates": [{"celsius": 100, "log10_per_second": {"r²SCAN+rVV10": null, "HSE06-D3(BJ)": 11.0, "rev-vdW-DF2": null, "RPBE": null, "ωB97M-V": 10.0}}, {"celsius": 200, "log10_per_second": {"r²SCAN+rVV10": null, "HSE06-D3(BJ)": 11.1, "rev-vdW-DF2": null, "RPBE": null, "ωB97M-V": 10.4}}, {"celsius": 300, "log10_per_second": {"r²SCAN+rVV10": null, "HSE06-D3(BJ)": 11.2, "rev-vdW-DF2": null, "RPBE": null, "ωB97M-V": null}}, {"celsius": 400, "log10_per_second": {"r²SCAN+rVV10": null, "HSE06-D3(BJ)": 11.2, "rev-vdW-DF2": null, "RPBE": null, "ωB97M-V": null}}]}]}, "notes": ["A separate search over sites and conformers found no product of this equation alone that lies more than 0.05 eV below this path's."], "states": {"about": "All of these are r²SCAN+rVV10's, unless a key names another method. An atom's number is its place in the cell, and a bonded neighbour is any atom within about 1.3 times the sum of the covalent radii, which at a saddle can be a mere contact. Energies count from the surface before the step, with any arriving gas far away. An imaginary wavenumber is from DFT's curvature along a direction that the optimiser's model gave, so its size is a lower limit. Stiff vibrations are the harmonic ones above 1300 cm⁻¹, of the atoms around the reacting bonds alone. Atoms' moments are Hirshfeld's. A slab's gap and edges are those of the whole thin slab at its k-points, surface states and underside included, so they aren't the material's own. Where a molecule has no bound empty level, its LUMO is a state of its box. The dipole is the whole cell's, and is positive where its positive end is on top.", "in_order": [{"state": "the surface before the step", "is": "a minimum", "lengths_Å": {"Al144–Cl145": 2.21}, "stiff_vibrations_per_cm": [1538, 1580, 3352, 3422, 3476, 3544], "bonded_neighbours_Å": {"Al144": "N93 1.93, N106 2.04, N103 2.14, Cl145 2.21, Cl146 2.21", "Cl145": "Al144 2.21"}, "bader_charges_e": {"Al144": 2.5, "Cl145": -0.83}, "gap_eV": {"r²SCAN+rVV10": 4.02, "HSE06-D3(BJ)": 4.78}, "band_edges_from_the_vacuum_eV": {"r²SCAN+rVV10": {"highest_filled": -6.17, "lowest_empty": -2.15}, "HSE06-D3(BJ)": {"highest_filled": -6.84, "lowest_empty": -2.06}}, "dipole_e_Å": -0.55}, {"state": "the arriving gas", "is": "an atom of H", "bonded_neighbours_Å": {"H147": "none"}, "bader_charges_e": {"H147": 0.0}, "moments_muB": {"molecule": 1.0, "H147": 1.0}}, {"state": "the path's start", "is": "a minimum", "energy_eV": -0.15, "lengths_Å": {"H147–Cl145": 2.75, "Al144–Cl145": 2.22}, "stiff_vibrations_per_cm": [1538, 1581, 3349, 3420, 3475, 3544], "bonded_neighbours_Å": {"Al144": "N93 1.93, N106 2.04, N103 2.14, Cl146 2.21, Cl145 2.22", "Cl145": "Al144 2.22", "H147": "none"}, "bader_charges_e": {"Al144": 2.5, "Cl145": -0.82, "H147": -0.01}, "moments_muB": {"cell": 1.0, "H147": 0.75}, "gap_eV": {"r²SCAN+rVV10": 2.52, "HSE06-D3(BJ)": 3.99}, "dipole_e_Å": -0.56}, {"state": "the saddle", "is": "a saddle", "energy_eV": 0.73, "lengths_Å": {"H147–Cl145": 1.4, "Al144–Cl145": 2.84}, "angles_deg": {"Al144–Cl145–H147": 166}, "imaginary_wavenumber_per_cm": 85, "stiff_vibrations_per_cm": [1528, 1578, 1604, 3328, 3430, 3445, 3537], "bonded_neighbours_Å": {"Al144": "N93 1.93, N106 2.04, N103 2.14, Cl146 2.23, Cl145 2.84", "Cl145": "H147 1.40, Al144 2.84", "H147": "Cl145 1.40"}, "bader_charges_e": {"Al144": 2.11, "Cl145": -0.49, "H147": 0.13}, "moments_muB": {"cell": 1.0, "Al144": 0.31, "H147": 0.23, "Cl145": 0.18}, "gap_eV": {"r²SCAN+rVV10": 1.58, "HSE06-D3(BJ)": 1.85}, "dipole_e_Å": -0.49}, {"state": "the path's end", "is": "a minimum", "energy_eV": 0.67, "lengths_Å": {"H147–Cl145": 1.29, "Al144–Cl145": 3.77}, "stiff_vibrations_per_cm": [1526, 1574, 2760, 3350, 3433, 3445, 3541], "bonded_neighbours_Å": {"Al144": "N93 1.93, N106 2.06, N103 2.18, Cl146 2.24", "Cl145": "H147 1.29", "H147": "Cl145 1.29"}, "bader_charges_e": {"Al144": 1.87, "Cl145": -0.33, "H147": 0.27}, "moments_muB": {"cell": 1.0, "Al144": 0.48}, "gap_eV": {"r²SCAN+rVV10": 1.64, "HSE06-D3(BJ)": 1.99}, "dipole_e_Å": -0.25}, {"state": "the surface after the step", "is": "a minimum", "stiff_vibrations_per_cm": [1527, 1573, 3355, 3442, 3444, 3543], "bonded_neighbours_Å": {"Al144": "N93 1.94, N106 2.06, N103 2.19, Cl146 2.24"}, "bader_charges_e": {"Al144": 1.82}, "moments_muB": {"cell": 1.0, "Al144": 0.52}, "gap_eV": {"r²SCAN+rVV10": 1.7, "HSE06-D3(BJ)": 2.06}, "band_edges_from_the_vacuum_eV": {"r²SCAN+rVV10": {"highest_filled": -3.87, "lowest_empty": -2.17}, "HSE06-D3(BJ)": {"highest_filled": -4.09, "lowest_empty": -2.03}}, "dipole_e_Å": -0.4}, {"state": "the leaving gas", "is": "a molecule of HCl", "lengths_Å": {"H147–Cl145": 1.28}, "stiff_vibrations_per_cm": [2969], "bonded_neighbours_Å": {"Cl145": "H147 1.28", "H147": "Cl145 1.28"}, "bader_charges_e": {"Cl145": -0.29, "H147": 0.29}, "homo_lumo_gap_eV": {"r²SCAN+rVV10": 7.77, "HSE06-D3(BJ)": 8.29}}]}, "structures": {"about": "Positions in Å of the reacting groups and the atoms that hold them, with the vacuum along +z. The slab is periodic in its plane, so two bonded atoms may be printed a cell apart. The minima and saddles are r²SCAN+rVV10's.", "the path's start": "N93 4.38 1.69 17.48; N103 5.31 -0.03 19.32; N106 3.34 3.64 19.27; Al144 4.31 1.85 19.40; Cl145 2.75 0.95 20.70; Cl146 5.93 2.65 20.67; H147 0.40 -0.38 20.21", "the saddle": "N93 4.39 1.69 17.45; N103 5.18 -0.10 19.32; N106 3.27 3.63 19.27; Al144 4.20 1.81 19.36; Cl145 2.46 0.78 21.36; Cl146 5.85 2.58 20.64; H147 1.83 0.39 22.55", "the path's end": "N93 4.39 1.69 17.45; N103 5.19 -0.12 19.32; N106 3.27 3.66 19.27; Al144 4.15 1.79 19.37; Cl145 1.78 0.37 21.93; Cl146 5.81 2.55 20.67; H147 1.07 -0.11 22.90"}, "run_times": ["search for the lowest product with the learned potential PET-MAD and D3(BJ), 2 runs (147 to 148 atoms): 406 to 744 s each on 16 vCPUs (AMD EPYC).", "first guesses at the step's saddles with the learned potential PET-MAD and D3(BJ) (148 atoms): 669 s on 16 vCPUs (AMD EPYC).", "relaxations with a learned potential, and not DFT (146 atoms): 38 s on one shared H100.", "checks of the proposed structures with the learned potential PET-MAD and D3(BJ) (148 atoms): 25 s on 8 vCPUs (AMD EPYC).", "r²SCAN+rVV10 relaxation in our DFT code, with the learned potential PET-MAD choosing the steps, 10 runs (144 to 146 atoms): 28 to 450 s each on 16 vCPUs (AMD EPYC, Intel Xeon).", "r²SCAN+rVV10 single point in our DFT code, with a search for lower electronic states, 13 runs (144 to 147 atoms): 31 to 211 s each on 16 vCPUs (AMD EPYC, AMD EPYC 9755, Intel Xeon).", "r²SCAN+rVV10 relaxation of a molecule in our DFT code, with the learned potential PET-MAD choosing the steps, 3 runs (1 to 4 atoms): 19 to 35 s each on 8 vCPUs (AMD EPYC, Intel Xeon).", "r²SCAN+rVV10 single point of a molecule in our DFT code, with a search for lower electronic states, 3 runs (1 to 4 atoms): 19 to 34 s each on 8 vCPUs (AMD EPYC, Intel Xeon).", "r²SCAN+rVV10 search for saddles and their ends in our DFT code, with the learned potential PET-MAD choosing the steps (147 atoms): 1,707 s on 16 vCPUs (Intel Xeon 6975P-C).", "rev-vdW-DF2 single point of a molecule in our DFT code, with a search for lower electronic states, 2 runs (1 to 2 atoms): 10 s each on 8 vCPUs (AMD EPYC).", "RPBE single point of a molecule in our DFT code, with a search for lower electronic states, 2 runs (1 to 2 atoms): 7 s each on 8 vCPUs (AMD EPYC).", "HSE06-D3(BJ) single point of a molecule in our DFT code, with a search for lower electronic states, 2 runs (1 to 2 atoms): 8 to 9 s each on 8 vCPUs (AMD EPYC).", "ωB97M-V single point of a molecule in our DFT code, with a search for lower electronic states, 2 runs (1 to 2 atoms): 18 to 54 s each on 8 vCPUs (AMD EPYC, Intel Xeon).", "rev-vdW-DF2 single point in our DFT code, with a search for lower electronic states (146 atoms): 35 s on 16 vCPUs (AMD EPYC).", "RPBE single point in our DFT code, with a search for lower electronic states (146 atoms): 19 s on 16 vCPUs (AMD EPYC).", "HSE06-D3(BJ) single point in our DFT code, with a search for lower electronic states (146 atoms): 18 s on one H200.", "ωB97M-V single point in our DFT code, with a search for lower electronic states (146 atoms): 21 s on one H200.", "rev-vdW-DF2 single points on 4 structures in our DFT code, with a search for lower electronic states (147 atoms): 206 s on 16 vCPUs (AMD EPYC).", "RPBE single points on 4 structures in our DFT code, with a search for lower electronic states (147 atoms): 109 s on 16 vCPUs (AMD EPYC).", "HSE06-D3(BJ) single points on 4 structures in our DFT code, with a search for lower electronic states (147 atoms): 1,434 s on 16 vCPUs (Intel Xeon).", "ωB97M-V single points on 4 structures in our DFT code, with a search for lower electronic states (147 atoms): 1,701 s on 16 vCPUs (AMD EPYC).", "r²SCAN+rVV10 force constants by finite differences in our DFT code, 5 runs (145 to 147 atoms): 255 to 1,051 s each on 16 vCPUs (AMD EPYC, Intel Xeon).", "r²SCAN+rVV10 force constants by finite differences in our DFT code, 2 runs (1 to 2 atoms): 24 to 42 s each on 8 vCPUs (AMD EPYC, Intel Xeon)."]}